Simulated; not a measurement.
{"series": "Core levels of the products of the adsorption of fluorinating gases on bare TiN(100)", "what_changes": "the gas", "about": "These values are gathered from the members' own records, and the series may have further members that aren't given here. A pair of members is compared in the methods that have both. The methods disagree on it if two put it in opposite orders, each by more than any stated margin, and it's otherwise too close to tell if one is within that margin. Signs are counted likewise. A percentage is null where the mean size is within the margin. Agreement between methods doesn't show that they're right.", "quantities": [{"quantity": "F 1s binding energy from the Fermi level, in eV", "methods_and_checks": ["Plane-wave PAW DFT in VASP 6.6.1, as the difference of total energies with and without a core hole, corrected on a surface for the hole's periodic images. Each functional takes the same structure, which r²SCAN+rVV10 in our DFT code relaxed, mostly from a learned potential's proposal. Each element's binding energies are tied to one measured line, so the functionals' agreement on their size shows little, and it's their changes between members that test them. The runs have a frozen core, and on our test molecules r²SCAN's 2p shifts of Al, Si, P and S were on average 6 to 7% larger than all-electron PySCF's, by up to 0.6 eV, and some metals' were off by as large a share or more. A small shift whose initial- and final-state parts nearly cancel can be off by a larger one. A member with unlike atoms of an element gives the sort that its note names. Unless the quantity names an element, that atom can be of another element from one member to the next, as the one that binds comes first. Outside metals each face has its own zero, its vacuum level, so a change of binding energy between faces includes that of their potentials, and spectra wouldn't show it as it stands. Members can differ in their site and coverage, and their own records have the known errors."], "members": [{"member": "HF", "note": "1s of F, bonded to Ti of the surface; its sort is unchecked against measurements", "r²SCAN": 684.0, "RPBE": 683.92, "PBEsol": 683.94}, {"member": "F2", "note": "1s of F, bonded to Ti of the surface; its sort is unchecked against measurements", "r²SCAN": 683.89, "RPBE": 683.82, "PBEsol": 683.84}, {"member": "NF3", "note": "1s of F, bonded to Ti of the surface; its sort is unchecked against measurements", "r²SCAN": 683.96, "RPBE": 683.9, "PBEsol": 683.91}, {"member": "SF4", "note": "1s of F, bonded to Ti of the surface; its sort is unchecked against measurements", "r²SCAN": 683.88, "RPBE": 683.81, "PBEsol": 683.85}, {"member": "SF6", "note": "1s of F, bonded to Ti of the surface; its sort is unchecked against measurements", "r²SCAN": 683.74, "RPBE": 683.67, "PBEsol": 683.72}, {"member": "ClF3", "note": "1s of F, bonded to Ti of the surface; its sort is unchecked against measurements", "r²SCAN": 683.93, "RPBE": 683.87, "PBEsol": 683.89}, {"member": "XeF2", "note": "1s of F, bonded to Ti of the surface; its sort is unchecked against measurements", "r²SCAN": 684.02, "RPBE": 683.92, "PBEsol": 683.95}], "agreement": {"margin": 0.1, "all methods": {"on_each_member's_sign": {"agree": 7, "disagree": 0}, "on_each_pair's_order": {"agree": 6, "disagree": 0, "too_close_to_tell": 15}}, "RPBE against r²SCAN": {"on_each_member's_sign": {"agree": 7, "disagree": 0}, "on_each_pair's_order": {"agree": 8, "disagree": 0, "too_close_to_tell": 13}, "mean_difference": -0.0729, "mean_absolute_difference_as_percent_of_the_mean_size": 0.0, "mean_absolute_difference_in_changes_between_members_as_percent_of_their_mean_size": 13.9}, "PBEsol against r²SCAN": {"on_each_member's_sign": {"agree": 7, "disagree": 0}, "on_each_pair's_order": {"agree": 7, "disagree": 0, "too_close_to_tell": 14}, "mean_difference": -0.0457, "mean_absolute_difference_as_percent_of_the_mean_size": 0.0, "mean_absolute_difference_in_changes_between_members_as_percent_of_their_mean_size": 19.1}}}, {"quantity": "shift of the named atom's line from the free molecule's, in eV", "methods_and_checks": ["Plane-wave PAW DFT in VASP 6.6.1, as the difference of total energies with and without a core hole, corrected on a surface for the hole's periodic images. Each functional takes the same structure, which r²SCAN+rVV10 in our DFT code relaxed, mostly from a learned potential's proposal. Each element's binding energies are tied to one measured line, so the functionals' agreement on their size shows little, and it's their changes between members that test them. The runs have a frozen core, and on our test molecules r²SCAN's 2p shifts of Al, Si, P and S were on average 6 to 7% larger than all-electron PySCF's, by up to 0.6 eV, and some metals' were off by as large a share or more. A small shift whose initial- and final-state parts nearly cancel can be off by a larger one. A member with unlike atoms of an element gives the sort that its note names. Unless the quantity names an element, that atom can be of another element from one member to the next, as the one that binds comes first. Outside metals each face has its own zero, its vacuum level, so a change of binding energy between faces includes that of their potentials, and spectra wouldn't show it as it stands. Members can differ in their site and coverage, and their own records have the known errors."], "members": [{"member": "HF", "note": "1s of F, bonded to Ti of the surface; counted from free HF's F bonded to H; its sort is unchecked against measurements", "r²SCAN": -7.6, "RPBE": -7.76, "PBEsol": -7.47}, {"member": "F2", "note": "1s of F, bonded to Ti of the surface; counted from free F2's F bonded to F; its sort is unchecked against measurements", "r²SCAN": -10.15, "RPBE": -10.23, "PBEsol": -10.1}, {"member": "NF3", "note": "1s of F, bonded to Ti of the surface; counted from free NF3's F bonded to N; its sort is unchecked against measurements", "r²SCAN": -8.13, "RPBE": -8.07, "PBEsol": -7.96}, {"member": "SF4", "note": "2p3/2 of S in FS, bonded to F, and to 2 Ti of the surface; counted from free SF4's S bonded to 4 F; its sort is unchecked against measurements", "r²SCAN": -11.99, "RPBE": -11.7, "PBEsol": -11.41}, {"member": "SF6", "note": "1s of F, bonded to Ti of the surface; counted from free SF6's F bonded to S; its sort is unchecked against measurements", "r²SCAN": -8.43, "RPBE": -8.3, "PBEsol": -8.17}, {"member": "ClF3", "note": "2p3/2 of Cl, bonded to Ti of the surface; counted from free ClF3's Cl bonded to 3 F; its sort is unchecked against measurements", "r²SCAN": -12.14, "RPBE": -11.92, "PBEsol": -11.76}, {"member": "XeF2", "note": "3d5/2 of Xe, bonded to Ti of the surface; counted from free XeF2's Xe bonded to 2 F; its own record has a doubt; its sort is unchecked against measurements. With a hole in every cell the work function is under 2 eV, so the species probably draws too many electrons.", "r²SCAN": -5.5, "RPBE": -5.46, "PBEsol": -5.38}], "agreement": {"margin": 0.1, "all methods": {"on_each_member's_sign": {"agree": 7, "disagree": 0}, "on_each_pair's_order": {"agree": 21, "disagree": 0}}, "RPBE against r²SCAN": {"on_each_member's_sign": {"agree": 7, "disagree": 0}, "on_each_pair's_order": {"agree": 21, "disagree": 0}, "mean_difference": 0.0714, "mean_absolute_difference_as_percent_of_the_mean_size": 1.5, "mean_absolute_difference_in_changes_between_members_as_percent_of_their_mean_size": 6.6}, "PBEsol against r²SCAN": {"on_each_member's_sign": {"agree": 7, "disagree": 0}, "on_each_pair's_order": {"agree": 21, "disagree": 0}, "mean_difference": 0.241, "mean_absolute_difference_as_percent_of_the_mean_size": 2.6, "mean_absolute_difference_in_changes_between_members_as_percent_of_their_mean_size": 7.3}}}, {"quantity": "shift from the substrate's own line, of a surface atom that the species has changed, in eV", "methods_and_checks": ["Plane-wave PAW DFT in VASP 6.6.1, as the difference of total energies with and without a core hole, corrected on a surface for the hole's periodic images. Each functional takes the same structure, which r²SCAN+rVV10 in our DFT code relaxed, mostly from a learned potential's proposal. Each element's binding energies are tied to one measured line, so the functionals' agreement on their size shows little, and it's their changes between members that test them. The runs have a frozen core, and on our test molecules r²SCAN's 2p shifts of Al, Si, P and S were on average 6 to 7% larger than all-electron PySCF's, by up to 0.6 eV, and some metals' were off by as large a share or more. A small shift whose initial- and final-state parts nearly cancel can be off by a larger one. A member with unlike atoms of an element gives the sort that its note names. Unless the quantity names an element, that atom can be of another element from one member to the next, as the one that binds comes first. Outside metals each face has its own zero, its vacuum level, so a change of binding energy between faces includes that of their potentials, and spectra wouldn't show it as it stands. Members can differ in their site and coverage, and their own records have the known errors."], "members": [{"member": "HF", "note": "2p3/2 of surface Ti bonded to 5 N, and to F of the species; its sort is unchecked against measurements", "r²SCAN": 0.93, "RPBE": 0.83, "PBEsol": 0.81}, {"member": "F2", "note": "2p3/2 of surface Ti bonded to 5 N, and to F of the species; its sort is unchecked against measurements", "r²SCAN": 0.9, "RPBE": 0.8, "PBEsol": 0.78}, {"member": "NF3", "note": "2p3/2 of surface Ti bonded to 5 N, and to F of the species; its sort is unchecked against measurements", "r²SCAN": 0.97, "RPBE": 0.86, "PBEsol": 0.84}, {"member": "SF4", "note": "2p3/2 of surface Ti bonded to 5 N, and to F of the species; its sort is unchecked against measurements", "r²SCAN": 1.0, "RPBE": 0.89, "PBEsol": 0.87}, {"member": "SF6", "note": "2p3/2 of surface Ti bonded to 5 N, and to F of the species; its sort is unchecked against measurements", "r²SCAN": 0.94, "RPBE": 0.83, "PBEsol": 0.81}, {"member": "ClF3", "note": "2p3/2 of surface Ti bonded to 5 N, and to F of the species; its sort is unchecked against measurements", "r²SCAN": 1.01, "RPBE": 0.9, "PBEsol": 0.88}, {"member": "XeF2", "note": "2p3/2 of surface Ti bonded to 5 N, and to F of the species; its sort is unchecked against measurements", "r²SCAN": 0.92, "RPBE": 0.82, "PBEsol": 0.8}], "agreement": {"margin": 0.1, "all methods": {"on_each_member's_sign": {"agree": 7, "disagree": 0}, "on_each_pair's_order": {"agree": 0, "disagree": 0, "too_close_to_tell": 21}}, "RPBE against r²SCAN": {"on_each_member's_sign": {"agree": 7, "disagree": 0}, "on_each_pair's_order": {"agree": 0, "disagree": 0, "too_close_to_tell": 21}, "mean_difference": -0.106, "mean_absolute_difference_as_percent_of_the_mean_size": 11.1, "mean_absolute_difference_in_changes_between_members_as_percent_of_their_mean_size": null}, "PBEsol against r²SCAN": {"on_each_member's_sign": {"agree": 7, "disagree": 0}, "on_each_pair's_order": {"agree": 0, "disagree": 0, "too_close_to_tell": 21}, "mean_difference": -0.126, "mean_absolute_difference_as_percent_of_the_mean_size": 13.2, "mean_absolute_difference_in_changes_between_members_as_percent_of_their_mean_size": null}}}, {"quantity": "S 2p3/2 binding energy from the Fermi level, in eV", "methods_and_checks": ["Plane-wave PAW DFT in VASP 6.6.1, as the difference of total energies with and without a core hole, corrected on a surface for the hole's periodic images. Each functional takes the same structure, which r²SCAN+rVV10 in our DFT code relaxed, mostly from a learned potential's proposal. Each element's binding energies are tied to one measured line, so the functionals' agreement on their size shows little, and it's their changes between members that test them. The runs have a frozen core, and on our test molecules r²SCAN's 2p shifts of Al, Si, P and S were on average 6 to 7% larger than all-electron PySCF's, by up to 0.6 eV, and some metals' were off by as large a share or more. A small shift whose initial- and final-state parts nearly cancel can be off by a larger one. A member with unlike atoms of an element gives the sort that its note names. Unless the quantity names an element, that atom can be of another element from one member to the next, as the one that binds comes first. Outside metals each face has its own zero, its vacuum level, so a change of binding energy between faces includes that of their potentials, and spectra wouldn't show it as it stands. Members can differ in their site and coverage, and their own records have the known errors."], "members": [{"member": "SF4", "note": "2p3/2 of S in FS, bonded to F, and to 2 Ti of the surface; its sort is unchecked against measurements", "r²SCAN": 162.71, "RPBE": 162.66, "PBEsol": 162.73}, {"member": "SF6", "note": "2p3/2 of S in F2S (which has no bond to the surface), bonded to 2 F; its own record has a doubt; its sort is unchecked against measurements", "r²SCAN": 164.82, "RPBE": 164.67, "PBEsol": 164.69}], "agreement": {"margin": 0.1, "all methods": {"on_each_member's_sign": {"agree": 2, "disagree": 0}, "on_each_pair's_order": {"agree": 1, "disagree": 0}}, "RPBE against r²SCAN": {"on_each_member's_sign": {"agree": 2, "disagree": 0}, "on_each_pair's_order": {"agree": 1, "disagree": 0}, "mean_difference": -0.1, "mean_absolute_difference_as_percent_of_the_mean_size": 0.1, "mean_absolute_difference_in_changes_between_members_as_percent_of_their_mean_size": 4.7}, "PBEsol against r²SCAN": {"on_each_member's_sign": {"agree": 2, "disagree": 0}, "on_each_pair's_order": {"agree": 1, "disagree": 0}, "mean_difference": -0.055, "mean_absolute_difference_as_percent_of_the_mean_size": 0.0, "mean_absolute_difference_in_changes_between_members_as_percent_of_their_mean_size": 7.1}}}]}